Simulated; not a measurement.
{"formula": "Y3TiFe8", "space_group": "R3m", "property": "magnetocrystalline anisotropy and orbital moments", "method": {"name": "r²SCAN with spin–orbit coupling, in the projected form, by second variation, summed by tetrahedra, without the spins' canting", "program": "dft", "known_error": "On 20 ferromagnetic metals in our tests, given their measured structures and orders, it had the measured easy direction for 16 and the anisotropy constant within a factor of two for 10, but another order can reverse its sign. r²SCAN has no unique form for spins that can tilt. On 60 random magnets with small cells, in the DFT code but with smearing, older PAW data and coarser k-meshes, the spin–orbit part in its multicollinear form, which we trust less, differed from the projected form's by a median of 21%, and had the other sign for 6."}, "notes": ["In the calculated order, spins are parallel out to 2.61 Å, and opposed in all of the Fe4–Ti pairs at 2.92 Å and in all of the Fe3–Ti pairs at 2.99 Å. An element's sites are numbered as they come in the structure. The real crystal's pattern can be another.", "The anisotropy is for 0 K, and includes the dipolar energy. We haven't tested the orbital moments against measurements.", "The remaining notes are on the crystal's structure and ground state.", "r²SCAN puts the magnetic metals Cr, Fe and Co too low in energy beside many of their compounds, so one that has been made can seem unstable, most of all where that element is among its competing phases.", "r²SCAN can give a metal moments that are too large, or that the real one lacks, and can choose the wrong order."], "caution": "Some of these results are doubtful; see the notes after them.", "values": {"anisotropy_constant_MJ_per_m3": 0.014, "anisotropy_energy_meV_per_magnetic_atom": 0.0018, "easy_axis": "c", "direction_is_clear_of_the_k_point_error": false, "spin_magnetisation_T": 0.85, "orbital_moments_μB": {"spins along c": {"Y1": -0.006, "Y2": -0.007, "Y3": -0.005, "Ti": -0.024, "Fe1": 0.036, "Fe2": 0.041, "Fe3": 0.046, "Fe4": 0.047}, "spins along a": {"Y1": -0.004, "Y2": -0.007, "Y3": -0.007, "Ti": -0.024, "Fe1": 0.046, "Fe2": 0.048, "Fe3": 0.044, "Fe4": 0.044}}}, "structure": {"cell": {"a": 5.12, "c": 25.075}, "sites": [["Y", "3a", 0, 0, 0], ["Y", "3a", 0, 0, 0.1264], ["Y", "3a", 0, 0, 0.5038], ["Ti", "3a", 0, 0, 0.6276], ["Fe", "3a", 0, 0, 0.3137], ["Fe", "3a", 0, 0, 0.8142], ["Fe", "9b", 0.1663, 0.8337, 0.8994], ["Fe", "9b", 0.1679, 0.8321, 0.3949]], "relaxed_in": "r²SCAN", "starting_structure": "a calculated one from the Alexandria database"}, "ground_state": {"method": "r²SCAN", "program": "dft", "energy_above_hull_meV_per_atom": 47, "magnetic_order": "ferrimagnetic"}, "notes_on_the_results": {"notes": ["Spin–orbit coupling is added to the collinear state by second variation. In r²SCAN the spin moments within atomic spheres are Y1 −0.46, Y2 −0.56, Y3 −0.54, Ti −1.66, Fe1 2.58, Fe2 2.56, Fe3 2.59, Fe4 2.58 μB. The magnetic atoms are taken to be those of Ti, Fe1, Fe2, Fe3 and Fe4.", "The easy axis comes out as c. Spins at right angles to it, along a, cost 0.0018 meV per magnetic atom more, so K = 0.0137 MJ/m³, to within about 0.0151 from the k-points and how they are summed. K is too near its error, so which direction is easier isn't settled.", "In meV per magnetic atom, the energy along a less that along c is made of +0.0032 from spin–orbit coupling in second variation with smearing, −0.0013 from removing the smearing and −0.0001 from the dipolar fields between the atoms (without a sample's shape). Half the change in each element's spin–orbit energy is Y +0.0045, Ti +0.0007, Fe −0.0022. That splits what two elements cause together equally between them, and would add up to the first part if second order were exact.", "Orbital moments are means over a site's atoms, projected on orthogonalised (Löwdin) atomic orbitals, in second variation, and positive where parallel to the atom's spin.", "The anisotropy field 2|K|/M would be 0.041 T and the hardness 0.16, but no field, magnetic hardness or energy product is given as a value, since K's sign isn't settled.", "The dipolar part is summed over the spin density of the run without spin–orbit coupling. It leaves out each atom's field on itself, taking an atom to be all the points that lie nearest to it. With touching spheres as the atoms, it would be −0.0002 meV per magnetic atom, in place of −0.0001.", "In its projected form, r²SCAN sees the spin density only along the direction that is being tested, so a tilt of the spins away from that direction has no exchange field. Symmetry lets the spins cant when they lie along some of these directions. The projected form leaves out the energy of that canting, which can exceed the whole anisotropy, and reverse its sign.", "The finest k-mesh has 2,048 points. The directions' energies are summed on it by tetrahedra, which have no smearing but converge more slowly with the k-mesh. The density, the spin and orbital moments and the elements' shares have a Gaussian smearing of 0.1 eV. The PAW data and the cutoff, of 561 eV, are the defaults of the DFT code."]}, "run_times": {"this_property": ["r²SCAN single point (12 atoms, 256 k-points, spin-polarised): 52 s on 4 vCPUs (Intel Xeon).", "NumPy and SciPy, dipolar sum over the spin density: 8 s on 4 vCPUs (Intel Xeon).", "r²SCAN single point with force-theorem magnetic anisotropy, continued from the converged state (12 atoms, 256 k-points, 2,048-point k-mesh for the non-self-consistent bands, spin-polarised): 8.0 min on 4 vCPUs (Intel Xeon).", "Together these used 36 vCPU-minutes."]}}